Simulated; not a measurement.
{"formula": "LiSbAt4", "space_group": "C2/m", "property": "electric field gradients and quadrupole couplings", "method": {"name": "r²SCAN+rVV10", "program": "dft", "known_error": "In our tests on 74 crystals, 83 quadrupole couplings of various elements lay typically 10% from the measured ones, and within 25% four times in five, though small ones can be far off."}, "notes": ["The gradients are for atoms at rest. Vzz is the tensor's principal value of largest size. A coupling is the size of eQVzz/h, for the isotope's tabulated quadrupole moment Q (Stone, IAEA, INDC(NDS)-0833, 2021). A site's number counts its element's sites in the structure's order.", "Spin–orbit coupling is left out, which can move the gradients at and beside Sb and At. In our tests it moved some heavy elements' by next to nothing, and Bi's in Bi₂Se₃ by over half.", "We haven't compared a gradient at At1 and At2 with measurement, so the known error doesn't cover it.", "The remaining notes are on the crystal's structure and ground state.", "Nearly all the compounds of At from which the hull is built are copies of like elements' compounds, so a missing competing phase is likelier than usual.", "Spin–orbit coupling, left out unless a result names it, is strong in At. In our r²SCAN tests it raised four astatides' formation energies by 0.2 eV per At atom, lowered KAtF₄'s by as much, and narrowed the astatides' gaps by up to 0.9 eV.", "The ground state's two gaps alone don't show whether spin–orbit coupling has inverted the bands.", "Without spin–orbit coupling, a narrow gap in r²SCAN+rVV10 of a compound of Sb, Te, Hg or Tl can be too wide as well as too narrow.", "With spin–orbit coupling a gap in r²SCAN+rVV10 is usually too narrow, unless the bands are inverted, so it needn't be nearer the real one than the gap without."], "values": {"sites": {"Li": {"Vzz_1e21_V_per_m2": 0.069, "asymmetry": 0.03, "isotope": "7Li", "quadrupole_coupling_size_MHz": 0.067, "highest_NQR_line_MHz": 0.033}, "Sb": {"Vzz_1e21_V_per_m2": -10.4, "asymmetry": 0.14, "Vzz_axis": "towards a neighbouring At", "isotope": "121Sb", "quadrupole_coupling_size_MHz": 137, "highest_NQR_line_MHz": 41.0}, "At1": {"Vzz_1e21_V_per_m2": -89.3, "asymmetry": 0.21}, "At2": {"Vzz_1e21_V_per_m2": 89.3, "asymmetry": 0.07}}}, "structure": {"cell": {"a": 15.933, "b": 4.352, "c": 7.572, "beta": 117.76}, "sites": [["Li", "2a", 0, 0, 0], ["Sb", "2d", 0, 0.5, 0.5], ["At", "4i", 0.1337, 0, 0.464], ["At", "4i", 0.3763, 0, 0.0416]], "relaxed_in": "r²SCAN+rVV10", "starting_structure": "a guess, made by putting other elements into another crystal's structure, with its cell estimated from like compounds, by learned potentials and a fit to DFT's volumes"}, "ground_state": {"method": "r²SCAN+rVV10", "program": "dft", "energy_above_hull_meV_per_atom": 7, "magnetic_order": "none"}, "notes_on_the_results": {"notes": ["By Löwdin's projections, Sb's p orbital along the axis of Vzz holds 0.90 electrons, and the two across it 0.83 each on average. These counts move charge from anions to cations, so they compare only between sites with like neighbours, and to about 0.03 electron. In our tests an imbalance of under 0.2 electron followed the gradient poorly."]}, "run_times": {"this_property": ["r²SCAN+rVV10 single point with electric field gradients (6 atoms, 200 k-points): 25 s on 4 vCPUs (Intel Xeon).", "r²SCAN+rVV10 single point (6 atoms, 200 k-points): 44 s on 4 vCPUs (Intel Xeon).", "Together these used 4.6 vCPU-minutes."]}}